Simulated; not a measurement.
{"formula": "Pb2Cu(PO4)2", "space_group": "C2/m", "property": "a calculation that gave no result", "of": {"calculation": "magnetocrystalline anisotropy", "settings": {"functional": "r2SCAN", "self-consistent": false}}, "method": {"name": "magnetocrystalline anisotropy, for the crystal as relaxed in r²SCAN+U (U = 3 eV on Cu)", "program": "dft"}, "notes": ["The remaining notes are on the crystal's structure and ground state.", "In our tests on ten oxides and oxychlorides of divalent Cu, the gap in r²SCAN with a U missed measured ones by 0.4 eV on average, and was from 1.0 too narrow to 0.4 too wide.", "r²SCAN+U can choose the wrong magnetic order, or give one to a crystal that really has none.", "Where Cu is beyond divalent, the gap and the moments can be false: r²SCAN with a U gave both to LaCuO₃, whose films are paramagnetic metals (Wang et al., arXiv:2504.07369, 2025)."], "structure": {"cell": {"a": 11.627, "b": 5.118, "c": 6.676, "beta": 105.47}, "sites": [["Pb", "4i", 0.334, 0, 0.2883], ["Cu", "2a", 0, 0, 0], ["P", "4i", 0.3583, 0, 0.7956], ["O", "4i", 0.2305, 0, 0.6531], ["O", "4i", 0.4484, 0, 0.6647], ["O", "8j", 0.1261, 0.2566, 0.0601]], "relaxed_in": "r²SCAN+U (U = 3 eV on Cu)", "starting_structure": "a calculated one, made by putting other elements into a structure from the Materials Project or the Crystallography Open Database and relaxing it with the learned potential PET-OMat"}, "ground_state": {"method": "r²SCAN+U", "program": "dft", "energy_above_hull_meV_per_atom": 5, "magnetic_order": "antiferromagnetic"}, "notes_on_the_results": {"notes": ["The anisotropy is not settled, since second variation couldn't be solved, and self-consistent runs alone aren't made for an order of so low a symmetry. The finest k-mesh has 36 points, with a smearing of 0.05 eV."]}, "run_times": {"this_calculation": ["r²SCAN single point with force-theorem magnetic anisotropy, stopped by an error (26 atoms, 36 k-points, spin-polarised): 74 s on 16 vCPUs (Intel Xeon).", "r²SCAN single point (26 atoms, 36 k-points, spin-polarised): 29 s on 16 vCPUs (Intel Xeon).", "pymatgen, Ewald sums of magnetic dipoles: 1 s on 4 vCPUs (AMD EPYC).", "Together these used 28 vCPU-minutes."]}}